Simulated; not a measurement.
{"formula": "FeRhIr4", "space_group": "Pmmm", "property": "optical response and colour of a metal", "method": {"name": "r²SCAN", "program": "dft", "known_error": "In our tests on 21 metals, its reflectance near 633 nm missed the measured one by 4 percentage points in the median, but by 19 to 28 in copper, TiN and AuAl₂, and in an earlier test by 38 in VN."}, "notes": ["The spectrum is that of independent particles, without local fields or spin–orbit coupling. The free electrons' damping isn't calculated, but taken as 0.1 eV. The transitions between bands are smeared by 0.1 eV, and their lifetimes, which would smooth peaks and dips, are left out.", "A reflectance is a flat surface's at normal incidence, and the colour is that of its mirror reflection in daylight. They and ε are means over polarisations. The film is free-standing and has that mean ε, and the sunlight is AM1.5G. The sphere is far smaller than the wavelength, and a value for a range is a mean over photon energy.", "These are the figures of the magnetic order that is given, and can change much with that order. The plasma energy and colour can be far off if the moments are false.", "The lowest plasmon is taken as the first energy at which ε₁ rises through zero with an ε₂ under 2, or under 5 if that zero is sharp.", "The remaining notes are on the crystal's structure and ground state.", "r²SCAN puts the magnetic metals Cr, Fe and Co too low in energy beside many of their compounds, so one that has been made can seem unstable, most of all where that element is among its competing phases.", "r²SCAN can give a metal moments that are too large, or that the real one lacks, and can choose the wrong order."], "values": {"unscreened_plasma_energy_of_free_electrons_eV": 5.96, "least_unscreened_plasma_energy_over_polarisations_eV": 4.77, "polarisation_of_plasmon_and_onset": "along a", "lowest_plasmon_eV": null, "interband_onset_eV": null, "reflectance_percent": {"450 nm": 72, "550 nm": 75, "633 nm": 75, "650 nm": 75}, "permittivity_at_633_nm": {"ε1": -23, "ε2": 42}, "interband_ε2": {"0.5 eV": 185, "0.75 eV": 122, "1 eV": 90, "1.25 eV": 69, "1.5 eV": 55, "2 eV": 40, "3 eV": 19, "5 eV": 6.8}, "plasmonic_quality_−ε1/ε2_at_633_nm": 0.55, "colour_CIELAB": {"L*": 89, "a*": 0, "b*": 2, "C*": 2}, "sunlight_absorbed_by_an_opaque_piece_percent": 23, "daylight_through_a_10_nm_film_percent": 9, "width_of_hyperbolic_range_eV": 0.0, "absorption_of_a_small_sphere_in_water_um2_per_um3": {"400 to 700 nm": 7.4, "700 to 1350 nm": 2.0}, "mean_interband_ε2_from_800_to_2500_nm": 97}, "structure": {"cell": {"a": 2.707, "b": 3.791, "c": 8.069}, "sites": [["Fe", "1a", 0, 0, 0], ["Rh", "1h", 0.5, 0.5, 0.5], ["Ir", "2q", 0, 0, 0.3287], ["Ir", "2t", 0.5, 0.5, 0.1628]], "relaxed_in": "r²SCAN", "starting_structure": "a calculated one from the Alexandria database"}, "ground_state": {"method": "r²SCAN", "program": "dft", "energy_above_hull_meV_per_atom": 47, "magnetic_order": "ferromagnetic"}, "notes_on_the_results": {"notes": ["The free electrons' plasma energy is 5.96 eV (7.5 along a, 5.3 along b and 4.8 along c). The plasmon is given for light polarised along a, where the crystal conducts best. That polarisation's ε₁ first rises through zero at 8.56 eV, but with an ε₂ of 3.1 that is too damped to count as a plasmon. With such a loss a zero counts only if its width is under a fifth of its energy, and this one's width is 5.21 eV. That polarisation has no plasmon up to 24 eV.", "For light polarised along a, the ε₂ of the transitions between bands is already over 1 at 0.3 eV, the lowest energy that is looked at, so no onset is given.", "The absorption of a small sphere of it in water has no strong, clear peak between 0.5 and 5 eV, but rises to 54 μm² per μm³ by 5 eV. The sphere's plasmon needs ε₁ near −3.5 and a small ε₂."]}, "run_times": {"this_property": ["r²SCAN single point with independent-particle optics (6 atoms, 1,120 k-points, 560-point k-mesh for the optics, 111 bands, k·p interpolation between the k-points, spin-polarised): 3.8 min on 4 vCPUs (AMD EPYC)."]}}